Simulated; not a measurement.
{"formula": "Sr2V(BO3)2", "space_group": "R-3m", "property": "band gap", "method": {"name": "HSE06, without phonons or spin–orbit coupling", "program": "dft", "known_error": "In our tests on seven magnetic oxides of Ti or V, HSE06's gap was 0.9 to 2.2 eV wider than the measured one."}, "notes": ["Whether the gap is direct is judged in the zone of the magnetic cell, which is twice as large as the crystal's primitive cell and folds its bands.", "Excitations within a partly filled d shell can absorb light far below this gap.", "The remaining notes are on the crystal's structure and ground state.", "r²SCAN+U can choose the wrong magnetic order, or give one to a crystal that really has none."], "caution": "The crystal's structure or ground state is in some doubt; see the notes after the results.", "values": {"band_gap_eV": 2.99, "gap_type": "indirect", "least_direct_gap_eV": 3.15, "sizes_of_the_largest_moments_within_atomic_spheres_μB": {"V": 2.25}}, "structure": {"cell": {"a": 5.206, "c": 16.4}, "sites": [["Sr", "6c", 0, 0, 0.219], ["V", "3a", 0, 0, 0], ["B", "6c", 0, 0, 0.4166], ["O", "18h", 0.1528, 0.8472, 0.5825]], "relaxed_in": "r²SCAN+U (U = 1 eV on V)", "starting_structure": "a calculated one from the Alexandria database"}, "ground_state": {"method": "r²SCAN+U", "program": "dft", "energy_above_hull_meV_per_atom": 12, "band_gap_eV": 2.2, "magnetic_order": "antiferromagnetic"}, "notes_on_the_results": {"notes": ["The remaining notes are on the crystal's structure and ground state.", "The lowest calculated mixture of competing phases rests on the fitted energy of V, with which that metal's compounds are usually off by 0.1 eV for each of its atoms, and seldom by over 0.3. Alloys and other metal-rich compounds of V are left out in r²SCAN+U, and one of them might lower the mixture."]}, "run_times": {"this_property": ["HSE06 single point with band energies (22 atoms, 36 k-points, bands at 6 k-points, spin-polarised): 47 s on 16 vCPUs (AMD EPYC)."]}}